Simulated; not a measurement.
{"formula": "C4H7CdIN2OS2", "space_group": "P2_1/c", "property": "band gap", "method": {"name": "HSE06, without phonons or spin–orbit coupling, but for the values that name the coupling", "program": "dft", "known_error": "In our tests on crystals other than halides to which it gave 4 to 6 eV, HSE06 missed 14 measured band gaps by 0.4 eV on average, nearly always too narrow, and 28 edges of absorption by as much, either way."}, "notes": ["The change that spin–orbit coupling makes to the gap is from HSE06 made self-consistent with it.", "HSE06's band edges weren't searched for again with the coupling, so its gap with that may really be narrower."], "caution": "The crystal's structure or ground state is in some doubt; see the notes after the results.", "structure": {"cell": {"a": 4.149, "b": 19.892, "c": 12.145, "beta": 97.46}, "sites": [["Cd", "4e", 0.2418, 0.1217, 0.3648], ["C", "4e", 0.0649, 0.6132, 0.5849], ["C", "4e", 0.1967, 0.1994, 0.8202], ["C", "4e", 0.2183, 0.5466, 0.6178], ["C", "4e", 0.2222, 0.5446, 0.9203], ["O", "4e", 0.0873, 0.1372, 0.821], ["N", "4e", 0.2102, 0.0111, 0.3898], ["N", "4e", 0.3322, 0.2132, 0.7303], ["H", "4e", 0.0392, 0.5106, 0.6401], ["H", "4e", 0.1244, 0.1094, 0.9864], ["H", "4e", 0.3347, 0.1778, 0.6705], ["H", "4e", 0.241, 0.6508, 0.5656], ["H", "4e", 0.3257, 0.5264, 0.5473], ["H", "4e", 0.4299, 0.2409, 0.2189], ["H", "4e", 0.4097, 0.5516, 0.6878], ["S", "4e", 0.1672, 0.2463, 0.4262], ["S", "4e", 0.2372, 0.6231, 0.9617], ["I", "4e", 0.3327, 0.6227, 0.3062]], "relaxed_in": "r²SCAN+rVV10", "starting_structure": "a measured one from the Crystallography Open Database"}, "values": {"band_gap_eV": 4.35, "gap_type": "direct", "valence_top_at": "Γ", "conduction_bottom_at": "Γ", "least_direct_gap_eV": 4.35, "band_gap_with_spin_orbit_eV": 4.23, "least_direct_gap_with_spin_orbit_eV": 4.23}, "ground_state": {"method": "r²SCAN+rVV10", "program": "dft", "energy_above_hull_meV_per_atom": 207, "band_gap_eV": 3.7, "band_gap_with_spin_orbit_eV": 3.6, "magnetic_order": "none"}, "notes_on_the_results": {"notes": ["The remaining notes are on the crystal's structure and ground state.", "The crystal's relaxation moved far from the starting structure.", "Its volume ends 5% smaller than in the measured structure from which it began. The calculation leaves out thermal and zero-point expansion.", "The ground state's band edges weren't searched for again with spin–orbit coupling, so its gap with that may be too wide."]}, "run_times": {"this_property": ["HSE06 single point with band energies, 2 runs (72 atoms, 6 k-points): 43 s (bands at 1 k-point) and 56 s (bands at 6 k-points) on 32 vCPUs (AMD EPYC).", "HSE06+SOC single point with band energies (72 atoms, 6 k-points, bands at 1 k-point): 3.0 min on 32 vCPUs (AMD EPYC).", "Together these used 2.5 vCPU-hours."]}}